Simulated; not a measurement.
{"formula": "La2AlSn8", "space_group": "P4/mmm", "property": "electric field gradients and quadrupole couplings", "method": {"name": "r²SCAN", "program": "dft", "known_error": "In our tests on 74 crystals, 83 quadrupole couplings of various elements lay typically 10% from the measured ones, and within 25% four times in five, though small ones can be far off."}, "notes": ["The gradients are for atoms at rest. Vzz is the tensor's principal value of largest size. A coupling is the size of eQVzz/h, for the isotope's tabulated quadrupole moment Q (Stone, IAEA, INDC(NDS)-0833, 2021). A site's number counts its element's sites in the structure's order.", "Spin–orbit coupling is left out, which can move the gradients at and beside Sn. In our tests it moved some heavy elements' by next to nothing, and Bi's in Bi₂Se₃ by over half.", "The remaining notes are on the crystal's structure and ground state.", "r²SCAN puts grey tin, the reference for Sn, about 0.1 eV per atom too far below white tin, the metal (against the real difference in Mehl et al., arXiv:2010.07168). So a metal's formation energy can be about 0.1 eV too high for each Sn atom, as our fit to measured intermetallics also finds, with a wide scatter. That changes its energy above the hull only where elemental Sn is a competing phase."], "caution": "Some of these results are doubtful; see the notes after them.", "values": {"sites": {"La": {"Vzz_1e21_V_per_m2": 3.63, "asymmetry": 0.0, "isotope": "139La", "quadrupole_coupling_size_MHz": 18.1, "highest_NQR_line_MHz": 3.87}, "Al": {"Vzz_1e21_V_per_m2": 0.51, "asymmetry": 0.0, "Vzz_axis": "along c", "isotope": "27Al", "quadrupole_coupling_size_MHz": 1.81, "highest_NQR_line_MHz": 0.542}, "Sn1": {"Vzz_1e21_V_per_m2": 19.2, "asymmetry": 0.08}, "Sn2": {"Vzz_1e21_V_per_m2": 21.9, "asymmetry": 0.0}, "Sn3": {"Vzz_1e21_V_per_m2": 11.1, "asymmetry": 0.26}}}, "structure": {"cell": {"a": 4.752, "c": 13.328}, "sites": [["La", "2g", 0, 0, 0.3241], ["Al", "1a", 0, 0, 0], ["Sn", "2e", 0, 0.5, 0.5], ["Sn", "2h", 0.5, 0.5, 0.3153], ["Sn", "4i", 0, 0.5, 0.1271]], "relaxed_in": "r²SCAN", "starting_structure": "a calculated one from the Alexandria database"}, "ground_state": {"method": "r²SCAN", "program": "dft", "energy_above_hull_meV_per_atom": 100, "magnetic_order": "none"}, "notes_on_the_results": {"notes": ["By Löwdin's projections, Al's p orbital along the axis of Vzz holds 0.66 electrons, and the two across it 0.69 each on average. These counts move charge from anions to cations, so they compare only between sites with like neighbours, and to about 0.03 electron. In our tests an imbalance of under 0.2 electron followed the gradient poorly.", "At La, Sn1, Sn2 and Sn3, a coarser mesh of k-points may change the gradient by up to a quarter, or by 0.04 × 10²¹ V/m² where it is small."]}, "run_times": {"this_property": ["r²SCAN single point with electric field gradients (11 atoms, 600 k-points): 9 s on 16 vCPUs (AMD EPYC).", "r²SCAN single point with electric field gradients (11 atoms, 288 k-points): 29 s on 4 vCPUs (AMD EPYC).", "r²SCAN single point (11 atoms, 288 k-points): 33 s on 4 vCPUs (AMD EPYC).", "Together these used 6.5 vCPU-minutes."]}}